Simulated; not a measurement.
{"formula": "LiNb13O33", "space_group": "C2/m", "property": "electric field gradients and quadrupole couplings", "method": {"name": "r²SCAN", "program": "dft", "known_error": "In our tests on 74 crystals, 83 quadrupole couplings of various elements lay typically 10% from the measured ones, and within 25% four times in five, though small ones can be far off."}, "notes": ["The gradients are for atoms at rest. Vzz is the tensor's principal value of largest size. A coupling is the size of eQVzz/h, for the isotope's tabulated quadrupole moment Q (Stone, IAEA, INDC(NDS)-0833, 2021). A site's number counts its element's sites in the structure's order.", "The remaining notes are on the crystal's structure and ground state.", "The gap in r²SCAN is typically 20 to 30% too narrow, by our tests."], "caution": "Some of these results are doubtful; see the notes after them.", "values": {"sites": {"Li": {"Vzz_1e21_V_per_m2": 0.195, "asymmetry": 0.5, "isotope": "7Li", "quadrupole_coupling_size_MHz": 0.189, "highest_NQR_line_MHz": 0.098}, "Nb1": {"Vzz_1e21_V_per_m2": -15.9, "asymmetry": 0.41, "Vzz_axis": "along b (towards a neighbouring O)", "isotope": "93Nb", "quadrupole_coupling_size_MHz": 123, "highest_NQR_line_MHz": 20.2}, "Nb2": {"Vzz_1e21_V_per_m2": -3.45, "asymmetry": 0.17, "Vzz_axis": "at 24° to its shortest bond (to O)", "isotope": "93Nb", "quadrupole_coupling_size_MHz": 26.7, "highest_NQR_line_MHz": 4.44}, "Nb3": {"Vzz_1e21_V_per_m2": -5.39, "asymmetry": 0.58, "Vzz_axis": "towards a neighbouring O", "isotope": "93Nb", "quadrupole_coupling_size_MHz": 41.7, "highest_NQR_line_MHz": 6.76}, "Nb4": {"Vzz_1e21_V_per_m2": -4.97, "asymmetry": 0.12, "Vzz_axis": "towards a neighbouring O", "isotope": "93Nb", "quadrupole_coupling_size_MHz": 38.4, "highest_NQR_line_MHz": 6.4}, "Nb5": {"Vzz_1e21_V_per_m2": 3.78, "asymmetry": 0.35, "Vzz_axis": "towards a neighbouring O", "isotope": "93Nb", "quadrupole_coupling_size_MHz": 29.3, "highest_NQR_line_MHz": 4.83}, "Nb6": {"Vzz_1e21_V_per_m2": 4.82, "asymmetry": 0.94, "Vzz_axis": "towards a neighbouring O", "isotope": "93Nb", "quadrupole_coupling_size_MHz": 37.3, "highest_NQR_line_MHz": 5.75}, "Nb7": {"Vzz_1e21_V_per_m2": -12.7, "asymmetry": 0.4, "Vzz_axis": "along b (towards a neighbouring O)", "isotope": "93Nb", "quadrupole_coupling_size_MHz": 98.6, "highest_NQR_line_MHz": 16.2}, "O1": {"Vzz_1e21_V_per_m2": 1.72, "asymmetry": 0.45, "isotope": "17O", "quadrupole_coupling_size_MHz": 1.06, "highest_NQR_line_MHz": 0.308}, "O2": {"Vzz_1e21_V_per_m2": -2.64, "asymmetry": 0.1, "isotope": "17O", "quadrupole_coupling_size_MHz": 1.63, "highest_NQR_line_MHz": 0.489}, "O3": {"Vzz_1e21_V_per_m2": 3.54, "asymmetry": 0.97, "isotope": "17O", "quadrupole_coupling_size_MHz": 2.19, "highest_NQR_line_MHz": 0.583}, "O4": {"Vzz_1e21_V_per_m2": 3.34, "asymmetry": 0.74, "isotope": "17O", "quadrupole_coupling_size_MHz": 2.06, "highest_NQR_line_MHz": 0.57}, "O5": {"Vzz_1e21_V_per_m2": 3.73, "asymmetry": 0.97, "isotope": "17O", "quadrupole_coupling_size_MHz": 2.31, "highest_NQR_line_MHz": 0.613}, "O6": {"Vzz_1e21_V_per_m2": -1.91, "asymmetry": 0.82, "isotope": "17O", "quadrupole_coupling_size_MHz": 1.18, "highest_NQR_line_MHz": 0.322}, "O7": {"Vzz_1e21_V_per_m2": 4.07, "asymmetry": 0.99, "isotope": "17O", "quadrupole_coupling_size_MHz": 2.52, "highest_NQR_line_MHz": 0.668}, "O8": {"Vzz_1e21_V_per_m2": -2.78, "asymmetry": 0.24, "isotope": "17O", "quadrupole_coupling_size_MHz": 1.72, "highest_NQR_line_MHz": 0.51}, "O9": {"Vzz_1e21_V_per_m2": 0.73, "asymmetry": 0.88, "isotope": "17O", "quadrupole_coupling_size_MHz": 0.454, "highest_NQR_line_MHz": 0.122}, "O10": {"Vzz_1e21_V_per_m2": 3.25, "asymmetry": 0.22, "isotope": "17O", "quadrupole_coupling_size_MHz": 2.01, "highest_NQR_line_MHz": 0.598}, "O11": {"Vzz_1e21_V_per_m2": -2.38, "asymmetry": 0.61, "isotope": "17O", "quadrupole_coupling_size_MHz": 1.47, "highest_NQR_line_MHz": 0.416}, "O12": {"Vzz_1e21_V_per_m2": 1.81, "asymmetry": 0.72, "isotope": "17O", "quadrupole_coupling_size_MHz": 1.12, "highest_NQR_line_MHz": 0.31}, "O13": {"Vzz_1e21_V_per_m2": -0.57, "asymmetry": 0.21, "isotope": "17O", "quadrupole_coupling_size_MHz": 0.352, "highest_NQR_line_MHz": 0.105}, "O14": {"Vzz_1e21_V_per_m2": -1.48, "asymmetry": 0.41, "isotope": "17O", "quadrupole_coupling_size_MHz": 0.913, "highest_NQR_line_MHz": 0.266}, "O15": {"Vzz_1e21_V_per_m2": -0.32, "asymmetry": 0.21, "isotope": "17O", "quadrupole_coupling_size_MHz": 0.197, "highest_NQR_line_MHz": 0.059}, "O16": {"Vzz_1e21_V_per_m2": -2.59, "asymmetry": 0.42, "isotope": "17O", "quadrupole_coupling_size_MHz": 1.6, "highest_NQR_line_MHz": 0.465}, "O17": {"Vzz_1e21_V_per_m2": -1.19, "asymmetry": 0.53, "isotope": "17O", "quadrupole_coupling_size_MHz": 0.734, "highest_NQR_line_MHz": 0.21}}}, "structure": {"cell": {"a": 22.475, "b": 3.811, "c": 15.458, "beta": 91.85}, "sites": [["Li", "2a", 0, 0, 0], ["Nb", "2d", 0, 0.5, 0.5], ["Nb", "4i", 0.2081, 0, 0.1255], ["Nb", "4i", 0.2754, 0, 0.363], ["Nb", "4i", 0.3448, 0, 0.5957], ["Nb", "4i", 0.3644, 0, 0.0314], ["Nb", "4i", 0.4137, 0, 0.8248], ["Nb", "4i", 0.4295, 0, 0.2714], ["O", "2c", 0, 0, 0.5], ["O", "4i", 0.0709, 0, 0.7467], ["O", "4i", 0.1093, 0, 0.1622], ["O", "4i", 0.152, 0, 0.9969], ["O", "4i", 0.1795, 0, 0.3998], ["O", "4i", 0.2326, 0, 0.2355], ["O", "4i", 0.2493, 0, 0.6375], ["O", "4i", 0.2779, 0, 0.0692], ["O", "4i", 0.3048, 0, 0.4738], ["O", "4i", 0.3188, 0, 0.8892], ["O", "4i", 0.3465, 0, 0.3055], ["O", "4i", 0.3717, 0, 0.7136], ["O", "4i", 0.4006, 0, 0.1341], ["O", "4i", 0.4179, 0, 0.5486], ["O", "4i", 0.4335, 0, 0.9564], ["O", "4i", 0.4652, 0, 0.3801], ["O", "4i", 0.4885, 0, 0.7907]], "relaxed_in": "r²SCAN", "starting_structure": "a calculated one from the Materials Project"}, "ground_state": {"method": "r²SCAN", "program": "dft", "energy_above_hull_meV_per_atom": 22, "magnetic_order": "none"}, "notes_on_the_results": {"notes": ["By Löwdin's projections, Nb1's d orbitals hold 2.91 electrons, and dxy + dx²−y² − (dxz + dyz)/2 − dz² is −0.13, with z along the axis of Vzz; Nb3's d orbitals hold 2.99 electrons, and dxy + dx²−y² − (dxz + dyz)/2 − dz² is −0.08, with z along the axis of Vzz; Nb7's d orbitals hold 2.96 electrons, and dxy + dx²−y² − (dxz + dyz)/2 − dz² is −0.08, with z along the axis of Vzz. These counts move charge from anions to cations, so they compare only between sites with like neighbours, and to about 0.03 electron. A positive imbalance makes Vzz more positive, but uneven p orbitals, which aren't counted, often outweigh it.", "Where the asymmetry is near 1, Vzz's sign and axis say little."]}, "run_times": {"this_property": ["r²SCAN single point with electric field gradients (47 atoms, 80 k-points): 37 s on 16 vCPUs (AMD EPYC).", "r²SCAN single point (47 atoms, 80 k-points): 47 s on 16 vCPUs (AMD EPYC).", "Together these used 22 vCPU-minutes."]}}